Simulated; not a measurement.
{"formula": "MgO", "space_group": "Fm-3m", "property": "phonon-limited carrier mobility", "of": {"carriers": "electrons"}, "method": {"name": "Iterated Boltzmann equation with all phonons and electron–phonon matrix elements in PBEsol at the structure given, dipoles and quadrupoles included, on bands that our own script fitted to HSE06's, without spin–orbit coupling", "program": "ABINIT 10.8.3, and our DFT code for HSE06's bands", "known_error": "It leaves out defects, dopants, polarons and two-phonon scattering, and in our tests ten mobilities of crystals without oxygen came out 0.7 to 3.2 times those measured, and those of KTaO₃'s and anatase's electrons, which lie in bands of d states, five and eight times."}, "notes": ["The remaining notes are on the crystal's structure and ground state.", "The gap in r²SCAN is typically 20 to 30% too narrow, by our tests."], "caution": "The crystal's structure or ground state is in some doubt; see the notes after the results.", "structure": {"cell": {"a": 4.204}, "sites": [["Mg", "4a", 0, 0, 0], ["O", "4b", 0.5, 0.5, 0.5]], "relaxed_in": "r²SCAN", "starting_structure": "a measured one from the Crystallography Open Database"}, "values": {"drift_mobility_300K_cm2_per_V_s": 320, "weighted_mobility_300K_cm2_per_V_s": 68, "diffusion_coefficient_300K_cm2_per_s": 8.3, "momentum_relaxation_time_300K_fs": 66, "acoustic_branches_share_of_resistance_to_nearest_5_percent": 5, "conductivity_mass_300K_in_electron_masses": 0.37, "density_of_states_mass_of_all_valleys_300K_in_electron_masses": 0.36, "effective_density_of_states_300K_1e19_per_cm3": 0.54, "modelled_seebeck_coefficient_at_1e18_per_cm3_300K_microvolt_per_K": -320, "modelled_highest_power_factor_300K_microwatt_per_cm_K2": 8.5, "electronic_permittivity": 2.9, "static_permittivity": 10.0, "highest_phonon_energy_meV": 90}, "measured": ["The measured static permittivity is 9.83, at 300 K, by the method of substitution, on a single crystal (Fontanella et al., Journal of Applied Physics, 1974).", "The measured electronic permittivity is 2.95, at 295 K, by infrared reflectance, on a single crystal (Sun et al., arXiv:0704.2267, 2007).", "A static permittivity can change greatly with temperature where a phonon is soft."], "ground_state": {"method": "r²SCAN", "program": "our DFT code", "energy_above_hull_meV_per_atom": 0, "magnetic_order": "none"}, "notes_on_the_results": {"notes": ["The electrons lie in one valley at Γ.", "The permittivities are PBEsol's, with its gap widened by 1.82 eV, as much as HSE06 widens it between PBEsol's edges. 1/ε∞ − 1/ε₀, together with the polar phonons' energy, sets how strongly those of long wavelength scatter. At shorter wavelengths the scattering keeps more of PBEsol's own screening.", "The Seebeck coefficient and the power factor are from a model with these carriers alone, in which the conductivity is a power of the energy, fitted to the Boltzmann equation's solution. The power factor is the highest within the doping that the model covers, at about 7 × 10¹⁸ per cm³. The model leaves out scattering by dopants, screening by their carriers, and phonon drag. In our tests on 19 samples of seven crystals, within the doping that it covers, it gave 0.3 to 1.4 times the measured Seebeck coefficients, and typically 0.8 times. It gave 1.2 to 6 times four measured power factors. Whether a crystal with so wide a gap can be doped that far isn't calculated.", "With PBEsol's own bands (conductivity mass 0.36 mₑ) and electronic permittivity (3.2), the mobility would be about the same. With a third as many wavevectors for the carriers, the mobility changes by under 2%.", "The remaining notes are on the crystal's structure and ground state.", "Learned potentials relaxed some other structures of this formula and put them higher, and DFT didn't calculate them, so one may still be lower."]}, "run_times": {"this_property": ["ABINIT, PBEsol search for band valleys with its ground state (2 atoms): 27 s on 32 vCPUs (AMD EPYC).", "ABINIT, PBEsol DFPT electron–phonon coupling with its ground state and iterative Boltzmann mobilities (2 atoms, 6×6×6 q-mesh, k-meshes up to 108×108×108 near the band edge): 18 min on 32 vCPUs (Intel Xeon)."]}}